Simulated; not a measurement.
{"formula": "Ca6ZrSe8", "space_group": "Fm-3m", "property": "effective masses", "method": {"name": "r²SCAN+rVV10 without spin–orbit coupling or phonons, as the bare bands' conductivity masses, averaged over each edge's carriers at 300 K", "program": "The DFT code and BoltzTraP2 26.3.1", "known_error": "In our tests against HSE06 with spin–orbit coupling, r²SCAN's mean masses were 8% off for the electrons of 12 semiconductors and 13% off for the holes of nine, which were mostly too light."}, "notes": ["The distance to the next band is the least at one k-point, among the states within 0.1 eV of the edge.", "Spin–orbit coupling splits a degenerate valence top, and in our tests on nine cubic crystals made the holes' density-of-states mass 1.8 times lighter.", "The remaining notes are on the crystal's structure and ground state.", "The gap in r²SCAN+rVV10 is typically 20 to 30% too narrow, by our tests."], "values": {"electron_mass_mₑ": 0.84, "electron_density_of_states_mass_mₑ": 2.0, "effective_density_of_conduction_states_at_300_K_per_cm3": 7.3e+19, "conduction_bottom_at": "Γ", "distance_to_the_next_conduction_band_eV": 0.0, "hole_mass_mₑ": 1.0, "hole_density_of_states_mass_mₑ": 2.0, "effective_density_of_valence_states_at_300_K_per_cm3": 7.1e+19, "valence_top_at": "Γ", "distance_to_the_next_valence_band_eV": 0.0}, "structure": {"cell": {"a": 11.72}, "sites": [["Ca", "24d", 0, 0.25, 0.25], ["Zr", "4a", 0, 0, 0], ["Se", "8c", 0.25, 0.25, 0.25], ["Se", "24e", 0.2331, 0, 0]], "relaxed_in": "r²SCAN+rVV10", "starting_structure": "a calculated one, made by putting other elements into a structure from the Materials Project or the Crystallography Open Database and relaxing it with the learned potential PET-OMat"}, "ground_state": {"method": "r²SCAN+rVV10", "program": "dft", "energy_above_hull_meV_per_atom": 12, "magnetic_order": "none"}, "notes_on_the_results": {"notes": ["Three bands meet at the conduction bottom.", "Three bands meet at the valence top."]}, "run_times": {"this_property": ["r²SCAN+rVV10 single point with band energies (15 atoms, 3×3×3 k-mesh, bands at 10 k-points): 10 s on 4 vCPUs (AMD EPYC).", "r²SCAN+rVV10 single point with band energies, 5 runs (15 atoms, 3×3×3 k-mesh): from 16 s (bands at 65 k-points) to 34 s (bands at 320 k-points) on 16 vCPUs (AMD EPYC), summing to 1.9 min.", "BoltzTraP2, band interpolation and Boltzmann transport (15 atoms, 6 bands, 168 irreducible k-points): 4 s on 4 vCPUs (Intel Xeon).", "Together these used 32 vCPU-minutes."]}}